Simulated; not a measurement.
{"formula": "Nd2Ni2In", "space_group": "P4/mbm", "property": "surface energy and work function", "of": {"face": "(1 0 0)", "termination": "half a plane of In, with Ni at 0.87 Å beneath it as cut"}, "method": {"name": "r²SCAN on a slab", "program": "our DFT code", "known_error": "In our r²SCAN tests, work functions were 0.2 eV too low on average and up to 0.7 (37 faces of 16 crystals), and five elements' mean surface energies within 21% of measurement; compounds' are untested."}, "notes": ["The slab has no spin, so any moment that Ni would take up at the face is left out.", "The surface stress is rough: in our test on one face of a metal, it went from 0.8 to 1.9 N/m with the mesh and the thickness.", "The cut leaves half of one plane on each side, and a face that ends in a whole plane can have very different values.", "The slab is bare and stoichiometric. A learned potential (PET-OMat) chose its cut and starting positions, from which r²SCAN relaxed it. A reconstruction may have been missed, and no other thickness was tried.", "The remaining notes are on the crystal's structure and ground state.", "A real form can lie above another if it is made at high pressure or temperature. DFT can also misrank two forms, as r²SCAN puts rutile above anatase, and hcp Co above bcc.", "Nd is calculated as trivalent, with its 4f electrons held in the core, so their moment and levels are left out. Its PAW file is pslibrary's, regenerated with an added f projector that was set by agreement with VASP."], "structure": {"cell": {"a": 7.509, "c": 3.814}, "sites": [["Nd", "4g", 0.1784, 0.6784, 0], ["Ni", "4h", 0.3844, 0.8844, 0.5], ["In", "2b", 0, 0, 0.5]], "relaxed_in": "r²SCAN", "starting_structure": "a calculated one from the Materials Project", "slab": {"atoms": 40, "thickness_A": 15.0, "surface_cell": {"a": 3.81, "b": 15.02, "gamma": 90.0}}}, "values": {"surface_energy_J_per_m2": 1.3, "work_function_eV": 3.68, "tensile_surface_stress_averaged_over_directions_N_per_m": 0.8, "outer_atoms_move_out_from_slab_middle_A": {"In": -0.22}}, "ground_state": {"method": "r²SCAN", "program": "our DFT code", "energy_above_hull_meV_per_atom": 25, "magnetic_order_without_4f_moments": "none"}, "notes_on_the_results": {"notes": ["The cut breaks 14.0 Nd–In (3.36 Å), 14.0 Nd–Ni (2.96 Å), 10.5 Nd–Nd (3.79 to 3.91 Å), 7.0 Ni–In (3.01 Å) and 3.5 Ni–Ni (2.46 Å) bonds per nm², for the two new faces together.", "Another cut of this face gives 1.26 J/m².", "The remaining notes are on the crystal's structure and ground state.", "The crystal lies 25 meV per atom above another structure of this formula, one built by analogy with a form of Sm₂Ni₂In, in space group Cmmm."]}, "run_times": {"this_property": ["The learned potential PET-OMat, first guess at the structure, which DFT may not use (10 atoms): 7 s on 4 vCPUs (Intel Xeon).", "The learned potential PET-OMat, screening and relaxations of candidate slabs, 3 runs (at most 112 atoms): from 55 s (1 face) to 3.7 min (11 faces) on 16 vCPUs (AMD EPYC), summing to 5.8 min.", "Our DFT code, r²SCAN relaxation in a fixed cell, 6 runs (cell with vacuum): from 54 s (20 atoms, 50 k-points, 6 steps) to 4.4 min (60 atoms, 20 k-points, 5 steps) on 16 vCPUs (Intel Xeon), summing to 11 min.", "Our DFT code, r²SCAN single point, 9 runs: from 22 s (10 atoms, 1,080 k-points) to 8.8 min (60 atoms, 45 k-points, cell with vacuum) on 16 vCPUs (Intel Xeon), summing to 22 min.", "Our DFT code, r²SCAN single point, 2 runs (10 atoms): 63 s (1,200 k-points) and 3.0 min (1,170 k-points) on 4 vCPUs.", "Together these used 11 vCPU-hours.", "These runs were for 6 cuts of its faces together."]}}